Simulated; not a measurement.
{"formula": "Si", "crystal": "Si", "space_group": "Fd-3m", "property": "how much a point defect lowers the lattice thermal conductivity", "of": {"defect": "Rh on Si's site", "site": "8a (0.125, 0.125, 0.125)", "charge": 1, "unpaired_electrons": 0, "guest's_distance_from_that_site_in_r²SCAN_Å": 0.0, "masses_amu": {"Rh": 102.9, "Si": 28.1}, "1e20_per_cm3_as_percent_of_the_atoms": 0.2}, "series": ["Defects on Si's site in Si, at a charge of +1, as scatterers of heat", "Rh on Si's site in Si, at each charge, as a scatterer of heat", "Rh on Si's site in different crystals, at a charge of +1, as a scatterer of heat"], "method": {"programs": "VASP 6.6.1 for the forces, phono3py 4.13 for three-phonon scattering and the Boltzmann equation, FourPhonon 1.3 for four-phonon scattering, and our own scripts for the sum over the three lowest branches, isotope scattering (by Tamura's formula), relaxations, force constants and T-matrix", "steps": ["The defect's spin and starting structure were taken from a separate search of ours in VASP, among several structures. By that search's energies in r²SCAN, set against HSE06's band edges, this is its stable charge for Fermi levels from 0 to 0.62 eV above the valence-band top, in a gap of 1.14 eV.", "It was relaxed in r²SCAN in supercells of 64 and 216 sites, and from r²SCAN's structure in HSE06 and in PBEsol in 64, each at that method's own lattice constants, in a uniform background charge. Since one k-point can distort a defect in the small supercell, r²SCAN relaxed it there with 4 symmetric ones, and the force that one alone then leaves was taken out of the other two methods' relaxations. Its distances and stretching constants are given for the large supercell in r²SCAN, and for the small one in the other two.", "In each of those, force constants were calculated for the guest and its first neighbours, and for any far-moved or spin-bearing atoms and their neighbours, by moves of ±0.02 Å, with symmetry used for equivalent atoms. In r²SCAN's small supercell that was done for the nearest 17 atoms, out to about the second neighbours, and every method takes the outer ones' part from there. HSE06 and PBEsol take the change from the small supercell to the large one from r²SCAN. Further out, to about 11 Å, the change in the force constants comes from the defect's strain and the pure crystal's third-order constants.", "Each phonon's rate of scattering is the T-matrix's, which holds to all orders for one defect in an endless crystal (after Mingo and others, 2010). It's averaged over the defect's orientations, multiplied by the concentration, and added to the phonon's other rates. A rate that is given for a frequency is a weighted mean over the phonons within about 12% of it, each scaled to it as the fourth power (or within about 20% and as the square, for the pure crystal's). So near a sharp resonance it can be far from the rate at that very frequency. Mass and bonds interfere, so their separate parts don't add up to the whole. A resonance here is a frequency at which one scattering channel's phase shift rises through an odd multiple of π/2, where that channel scatters as strongly as it can. It may be sharp or very broad, and is counted only if the shift goes on by at least 0.1π before it falls back. The shifts are found with the crystal's spectrum smoothed over about 0.2% of its highest frequency, so a resonance that needs a sharper feature of that spectrum, such as a flat band's edge, isn't counted. In 200 tests on coarser grids of frequencies and wavevectors, 96% gave the same result within 3%. In the others the lowest resonance moved by up to 60%, or was found on only one grid.", "The pure crystal was relaxed in each method, at 0 K and with no thermal expansion. HSE06's was relaxed in r²SCAN with the hybrid's change in the forces and stress added, as found in a supercell of 64 atoms.", "Its harmonic force constants come from moving each atom by ±0.02 Å, in r²SCAN in a supercell of 216 atoms. HSE06's and PBEsol's are those, plus the method's own difference from r²SCAN in 64 atoms. Each supercell has one k-point, away from Γ, and a cutoff of 420 eV.", "Its third- and fourth-order constants were fitted to the forces in small, randomly shaken supercells, in r²SCAN and in PBEsol. HSE06 has no fit of its own. It takes r²SCAN's, with the third order multiplied by 1.02, the ratio of the two methods' cubic forces in one shaken supercell.", "The conductivity is the lattice's alone, with three-phonon, four-phonon and natural isotope scattering, and is a mean over directions unless one is named. Relaxation times were summed over a mesh of 29,791 wavevectors, except in the three lowest branches, which our own script summed over 6,000 distinct ones that crowd towards Γ. There the three- and four-phonon rates are interpolated, with the three-phonon ones near Γ calculated on meshes two and four times as fine. For longer waves than were calculated, both are taken to fall as the square of the frequency. What the full solution of the Boltzmann equation adds to the relaxation times' result was taken from a mesh of 9,261 wavevectors, and the tunnelling between branches was added."], "known_error": "This method missed our pass mark against measurements at 300 K. For 11 impurities that give few free carriers, r²SCAN's added thermal resistivity is typically off by a factor of 1.6, either way, where the mark was 1.5. The worst three are off by 2.5 to 3, and the conductivity itself typically by 22%. Of 21 pairs of their samples that differ clearly, 15 are in the right order. A twelfth impurity gave no result. It's much worse for dopants that give free carriers. For five in Si, 3C-SiC and GaN, the measured added resistivity is typically four times r²SCAN's, and can be far more, probably because the carriers' own scattering is left out. So these values aren't those of a crystal with that many free carriers. The change in the force constants is cut off beyond the nearest atoms, in every method alike. Against r²SCAN's own forces for a frozen sound wave, on ten dopants, that put the bonds' part of the scattering off by about 10% in the middle of the acoustic band, and by a typical factor of 1.5 (2.7 at worst) at the lowest frequencies tested, either way. Against published calculations of 12 defects, r²SCAN's added resistivity is within 40% for nine. For three shallow dopants it's about two to four times smaller than theirs, which we haven't explained."}, "results": {"r²SCAN": {"mean_conductivity_at_300_K_without_free_carriers_W_per_m_K": {"pure": 159, "1e17 per cm³": 158, "1e18 per cm³": 153, "1e19 per cm³": 129, "1e20 per cm³": 71.8, "1e21 per cm³": 23.0}, "defects_per_cm3_that_lower_it_by": {"a tenth": 3.8e+18, "half": 7.6e+19}, "with_1e20_defects_per_cm3": {"fall_at_300_K_percent": 55, "added_thermal_resistivity_at_300_K_m_K_per_kW": 7.6, "conductivity_at_300_K_with_part_of_the_scattering_W_per_m_K": {"the change of mass alone": 78.6, "the change of the bonds alone": 117}, "other_conductivities_W_per_m_K": {"at 200 K": {"pure": 285, "with_defects": 101}, "at 400 K": {"pure": 110, "with_defects": 57.4}, "at 600 K": {"pure": 67.1, "with_defects": 41.1}, "with boundaries that limit free paths to 20 nm, at 300 K": {"pure": 17.9, "with_defects": 13.5}, "with boundaries that limit free paths to 100 nm, at 300 K": {"pure": 46.2, "with_defects": 25.8}, "with boundaries that limit free paths to 1000 nm, at 300 K": {"pure": 95.0, "with_defects": 40.0}}, "below_which_half_of_the_heat_is_carried_by_relaxation_times_at_300_K": {"frequency_THz": {"pure": 3.1}, "free_path_nm": {"pure": 370}}, "mean_scattering_rates_of_phonons_at_300_K_per_ns": {"1 THz": {"by_the_defects": 0.28, "by_their_mass_alone": 0.22, "by_their_bonds_alone": 0.041, "in_the_pure_crystal": 0.95}, "1.5 THz": {"by_the_defects": 2.0, "by_their_mass_alone": 1.4, "by_their_bonds_alone": 0.2, "in_the_pure_crystal": 2.5}, "2 THz": {"by_the_defects": 13, "by_their_mass_alone": 7.0, "by_their_bonds_alone": 0.6, "in_the_pure_crystal": 5.5}, "3 THz": {"by_the_defects": 220, "by_their_mass_alone": 210, "by_their_bonds_alone": 4.2, "in_the_pure_crystal": 14}, "4 THz": {"by_the_defects": 82, "by_their_mass_alone": 93, "by_their_bonds_alone": 83, "in_the_pure_crystal": 41}, "6 THz": {"by_the_defects": 94, "by_their_mass_alone": 55, "by_their_bonds_alone": 78, "in_the_pure_crystal": 53}}}, "lowest_resonance": {"frequency_THz": 2.7}, "the_guest's_neighbours": [{"to": "4 Si", "distance_Å": 2.33, "stretching_constant_eV_per_Å2": 8.2}], "Si's_neighbours_in_the_pure_crystal": [{"to": "4 Si", "distance_Å": 2.36, "stretching_constant_eV_per_Å2": 7.8}], "principal_stiffnesses_against_moving_that_atom_alone_eV_per_Å2": {"Rh": [14.3, 14.3, 14.3], "Si in the pure crystal": [13.8, 13.8, 13.8]}}, "HSE06": {"mean_conductivity_at_300_K_without_free_carriers_W_per_m_K": {"pure": 167, "1e17 per cm³": 167, "1e18 per cm³": 161, "1e19 per cm³": 136, "1e20 per cm³": 75.0, "1e21 per cm³": 24.0}, "defects_per_cm3_that_lower_it_by": {"a tenth": 3.6e+18, "half": 7.5e+19}, "with_1e20_defects_per_cm3": {"fall_at_300_K_percent": 55, "added_thermal_resistivity_at_300_K_m_K_per_kW": 7.4, "conductivity_at_300_K_with_part_of_the_scattering_W_per_m_K": {"the change of mass alone": 82.2, "the change of the bonds alone": 122}, "other_conductivities_W_per_m_K": {"at 200 K": {"pure": 302, "with_defects": 105}, "at 400 K": {"pure": 116, "with_defects": 60.1}, "at 600 K": {"pure": 70.9, "with_defects": 43.3}, "with boundaries that limit free paths to 20 nm, at 300 K": {"pure": 18.1, "with_defects": 13.6}, "with boundaries that limit free paths to 100 nm, at 300 K": {"pure": 46.6, "with_defects": 26.3}, "with boundaries that limit free paths to 1000 nm, at 300 K": {"pure": 97.0, "with_defects": 40.8}}, "below_which_half_of_the_heat_is_carried_by_relaxation_times_at_300_K": {"frequency_THz": {"pure": 3.0}, "free_path_nm": {"pure": 440}}, "mean_scattering_rates_of_phonons_at_300_K_per_ns": {"1 THz": {"by_the_defects": 0.27, "by_their_mass_alone": 0.21, "by_their_bonds_alone": 0.036, "in_the_pure_crystal": 0.88}, "1.5 THz": {"by_the_defects": 2.1, "by_their_mass_alone": 1.4, "by_their_bonds_alone": 0.17, "in_the_pure_crystal": 2.3}, "2 THz": {"by_the_defects": 16, "by_their_mass_alone": 6.9, "by_their_bonds_alone": 0.53, "in_the_pure_crystal": 5.0}, "3 THz": {"by_the_defects": 150, "by_their_mass_alone": 210, "by_their_bonds_alone": 5.2, "in_the_pure_crystal": 13}, "4 THz": {"by_the_defects": 77, "by_their_mass_alone": 92, "by_their_bonds_alone": 100, "in_the_pure_crystal": 39}, "6 THz": {"by_the_defects": 95, "by_their_mass_alone": 55, "by_their_bonds_alone": 79, "in_the_pure_crystal": 56}}}, "lowest_resonance": {"frequency_THz": 2.6}, "the_guest's_neighbours": [{"to": "4 Si", "distance_Å": 2.33, "stretching_constant_eV_per_Å2": 8.0}], "Si's_neighbours_in_the_pure_crystal": [{"to": "4 Si", "distance_Å": 2.35, "stretching_constant_eV_per_Å2": 8.1}], "principal_stiffnesses_against_moving_that_atom_alone_eV_per_Å2": {"Rh": [13.9, 13.9, 13.9], "Si in the pure crystal": [14.3, 14.3, 14.3]}}, "PBEsol": {"mean_conductivity_at_300_K_without_free_carriers_W_per_m_K": {"pure": 127, "1e17 per cm³": 127, "1e18 per cm³": 123, "1e19 per cm³": 105, "1e20 per cm³": 61.3, "1e21 per cm³": 20.6}, "defects_per_cm3_that_lower_it_by": {"a tenth": 4.1e+18, "half": 9e+19}, "with_1e20_defects_per_cm3": {"fall_at_300_K_percent": 52, "added_thermal_resistivity_at_300_K_m_K_per_kW": 8.5, "conductivity_at_300_K_with_part_of_the_scattering_W_per_m_K": {"the change of mass alone": 67.2, "the change of the bonds alone": 95.8}, "other_conductivities_W_per_m_K": {"at 200 K": {"pure": 231, "with_defects": 86.8}, "at 400 K": {"pure": 87.3, "with_defects": 48.2}, "at 600 K": {"pure": 52.9, "with_defects": 34.0}, "with boundaries that limit free paths to 20 nm, at 300 K": {"pure": 15.3, "with_defects": 11.7}, "with boundaries that limit free paths to 100 nm, at 300 K": {"pure": 36.2, "with_defects": 21.7}, "with boundaries that limit free paths to 1000 nm, at 300 K": {"pure": 73.1, "with_defects": 33.7}}, "below_which_half_of_the_heat_is_carried_by_relaxation_times_at_300_K": {"frequency_THz": {"pure": 2.6}, "free_path_nm": {"pure": 540}}, "mean_scattering_rates_of_phonons_at_300_K_per_ns": {"1 THz": {"by_the_defects": 0.38, "by_their_mass_alone": 0.27, "by_their_bonds_alone": 0.078, "in_the_pure_crystal": 1.1}, "1.5 THz": {"by_the_defects": 3.0, "by_their_mass_alone": 1.9, "by_their_bonds_alone": 0.38, "in_the_pure_crystal": 2.8}, "2 THz": {"by_the_defects": 33, "by_their_mass_alone": 11, "by_their_bonds_alone": 1.2, "in_the_pure_crystal": 6.3}, "3 THz": {"by_the_defects": 71, "by_their_mass_alone": 170, "by_their_bonds_alone": 26, "in_the_pure_crystal": 21}, "4 THz": {"by_the_defects": 69, "by_their_mass_alone": 54, "by_their_bonds_alone": 78, "in_the_pure_crystal": 66}, "6 THz": {"by_the_defects": 87, "by_their_mass_alone": 46, "by_their_bonds_alone": 79, "in_the_pure_crystal": 84}}}, "lowest_resonance": {"frequency_THz": 2.4}, "the_guest's_neighbours": [{"to": "4 Si", "distance_Å": 2.32, "stretching_constant_eV_per_Å2": 8.4}], "Si's_neighbours_in_the_pure_crystal": [{"to": "4 Si", "distance_Å": 2.35, "stretching_constant_eV_per_Å2": 7.7}], "principal_stiffnesses_against_moving_that_atom_alone_eV_per_Å2": {"Rh": [14.2, 14.2, 14.2], "Si in the pure crystal": [13.1, 13.1, 13.1]}}}, "agreement": "At 300 K, 1e20 of these defects per cm³ lower the mean conductivity by 55% in r²SCAN, 55% in HSE06 and 52% in PBEsol. So the methods agree closely on the added resistivity, whose largest value is 1.15 times the smallest. Beside that of the Si that it replaces, the guest's mean stiffness is 3% higher in r²SCAN, 3% lower in HSE06 and 9% higher in PBEsol, so they disagree on that change's sign. In every method the change of mass alone scatters more than that of the bonds. The lowest resonance is at 2.7 THz in r²SCAN, 2.6 THz in HSE06 and 2.4 THz in PBEsol.", "structure": {"host": {"cell_in_Å": {"r²SCAN": {"a": 5.44}, "HSE06": {"a": 5.432}, "PBEsol": {"a": 5.436}}, "sites_in_r²SCAN": [["Si", "8a", 0.125, 0.125, 0.125]], "origin_choice": 2, "starting_structure": "a measured one from the Crystallography Open Database"}, "the_guest's_place_in_r²SCAN_as_fractions_of_the_cell": [0.125, 0.125, 0.125], "nearby_atoms_in_r²SCAN_in_Å_from_the_guest_with_x_along_a_and_y_in_the_plane_of_a_and_b": [["Rh", 0.0, 0.0, 0.0], ["Si", 1.35, -1.35, 1.35], ["Si", 1.35, 1.35, -1.35], ["Si", -1.35, 1.35, 1.35], ["Si", -1.35, -1.35, -1.35], ["Si", 0.02, 2.71, 2.71], ["Si", 0.02, -2.71, -2.71], ["Si", -2.71, -2.71, 0.02], ["Si", -2.71, -0.02, 2.71], ["Si", 2.71, 2.71, 0.02], ["Si", 2.71, -0.02, -2.71], ["Si", -0.02, 2.71, -2.71], ["Si", -2.71, 0.02, -2.71], ["Si", -2.71, 2.71, -0.02], ["Si", -0.02, -2.71, 2.71], ["Si", 2.71, -2.71, -0.02], ["Si", 2.71, 0.02, 2.71]]}, "notes": {"on all the methods": ["These values are for this defect alone, spread at random, with no clusters or precipitates. The higher concentrations may be far more than the crystal can dissolve.", "A charged defect comes with free carriers or with other defects that balance its charge, and their own scattering is left out, as is any heat that carriers conduct. For a shallow dopant, the free carriers can scatter more than the dopant does.", "Spin–orbit coupling is left out.", "In r²SCAN, the added resistivity at 1e20 per cm³ changes by 2.4% without the finest mesh of wavevectors, by relaxation times, and by 0.72% if the second neighbours' own force constants come from the strain alone.", "In the small supercell, one k-point leaves a force of up to 0.19 eV/Å in r²SCAN on the structure that was relaxed with several. So the defect feels its periodic images strongly there, and the other methods' differences from r²SCAN are less sure.", "The pure crystal's own force constants and scattering rates were calculated once beforehand, in 83 core-hours, which the runs below leave out.", "VASP prints its BRMIX warning once in a charged cell's first, rough run, since that starts from neutral atoms' density. That one is harmless."], "on r²SCAN": ["Left free, it lost some of the symmetry of r²SCAN's structure in the small supercell, but gained only 3 meV by that. The single k-point lacks that symmetry too and is the likely cause, so it was relaxed again with the symmetry held, and that is the structure used."]}, "run_times": ["r²SCAN relaxation in VASP, 3 runs (64 to 216 atoms): 197 to 609 s each on 32 vCPUs (AMD EPYC, Intel Xeon).", "r²SCAN relaxation in VASP (64 atoms): 68 s on 16 vCPUs (AMD EPYC).", "r²SCAN force constants in VASP (64 atoms): 684 s on 16 vCPUs (AMD EPYC).", "the change in the force constants, and the supercell's stability, 4 runs: 2 s each on 4 vCPUs (AMD EPYC, Intel Xeon).", "r²SCAN force constants in VASP, 2 runs (216 atoms): 2,207 to 2,473 s each on 32 vCPUs (AMD EPYC).", "the change in the force constants, matched between the supercells, 3 runs: 2 to 3 s each on 4 vCPUs (AMD EPYC).", "the T-matrix, and the Boltzmann equation in phono3py, 3 runs: 284 to 469 s each on 16 vCPUs (AMD EPYC, Intel Xeon).", "the scattering's phase shifts, for any resonances, 3 runs: 84 to 122 s each on 16 vCPUs (AMD EPYC, Intel Xeon).", "HSE06 relaxation in VASP (64 atoms): 164 s on 16 vCPUs (Intel Xeon).", "HSE06 force constants in VASP (64 atoms): 887 s on 16 vCPUs (AMD EPYC).", "PBEsol relaxation in VASP (64 atoms): 188 s on 16 vCPUs (AMD EPYC).", "PBEsol force constants in VASP (64 atoms): 112 s on 16 vCPUs (Intel Xeon)."]}